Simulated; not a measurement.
{"formula": "TaVRh", "space_group": "P4mm", "property": "relaxed structure and formation energy", "method": {"name": "r²SCAN", "program": "dft", "known_error": "On alloys and other crystals with few anions or none in our tests, it missed measured formation enthalpies by 0.05 eV per atom and volumes by 1.5% on average."}, "notes": ["A learned potential took the relaxation's first steps, and DFT finished it. No distortion of lower symmetry was looked for, except any that an order of spins or orbitals brings, so the crystal may be unstable against one.", "The values with spin–orbit coupling rest on a further run, with no atom moved. All the others leave it out.", "The hull is built from a list of measured and predicted phases of these elements, in the same method. Most of those were relaxed by a learned potential and then loosely by DFT, which in a few left the potential's cell as it was.", "In our tests the cohesive energies of 22 transition metals missed by 0.4 eV per atom on average, and a compound carries its elements' errors in proportion.", "The states at the Fermi level are averaged over about 0.1 eV.", "A label such as Ta1 counts that element's sites, in the structure's order.", "The formation energy is relative to bcc Ta, bcc V and fcc Rh.", "Our list of phases has no other structure of this formula, so none was compared."], "values": {"formation_energy_eV_per_atom": -0.354, "energy_above_hull_meV_per_atom": 67, "cohesive_energy_eV_per_atom": 6.38, "band_gap_eV": 0.0, "states_at_fermi_level_per_eV_per_atom": 0.62, "unenhanced_sommerfeld_coefficient_mJ_per_K2_per_mol_of_atoms": 1.46, "density_g_per_cm3": 12.43, "volume_Å3_per_atom": 14.91, "magnetic_order": "none", "formation_energy_with_spin_orbit_eV_per_atom": -0.356, "band_gap_with_spin_orbit_eV": 0.0, "states_at_fermi_level_with_spin_orbit_per_eV_per_atom": 0.62, "dimensions_of_bonding": 3, "is_polar": true, "nearest_neighbours_Å": {"V–V": 2.55, "V–Rh": 2.59, "Ta–V": 2.69, "Ta–Rh": 2.71}, "neighbours": {"Ta1": "8 Rh (4 at 2.84 and 4 at 2.85 Å), 4 Ta at 2.95 Å and 1 V at 3.47 Å", "Ta2": "5 V (4 at 2.69 and 1 at 3.17 Å), 4 Rh at 2.71 Å and 4 Ta at 2.95 Å", "V1": "8 V (4 at 2.55 and 4 at 2.95 Å), 4 Rh at 2.59 Å and 2 Ta at 3.17 and 3.47 Å", "V2": "8 V (4 at 2.55 and 4 at 2.95 Å), 4 Ta at 2.69 Å and 1 Rh at 3.00 Å", "Rh1": "8 Ta (4 at 2.71 and 4 at 2.85 Å) and 4 Rh at 2.95 Å [cuboctahedron]", "Rh2": "5 V (4 at 2.59 and 1 at 3.00 Å), 4 Ta at 2.84 Å and 4 Rh at 2.95 Å"}, "lowest_mixture_of_other_formulas": [{"formula": "Ta2V3Rh", "space_group": "P6_3/mmc", "share_of_atoms": 0.667, "formation_energy_eV_per_atom": -0.314, "structure_is_by_analogy": true}, {"formula": "TaRh2", "space_group": "I4_1/amd", "share_of_atoms": 0.333, "formation_energy_eV_per_atom": -0.633, "structure_is_from": "our own calculations"}], "energy_above_that_mixture_meV_per_atom": 67}, "structure": {"cell": {"a": 2.946, "c": 10.306}, "sites": [["Ta", "1a", 0, 0, 0], ["Ta", "1a", 0, 0, 0.3562], ["V", "1a", 0, 0, 0.6636], ["V", "1b", 0.5, 0.5, 0.5207], ["Rh", "1b", 0.5, 0.5, 0.1886], ["Rh", "1b", 0.5, 0.5, 0.8121]], "relaxed_in": "r²SCAN", "before_relaxation": {"source": "a calculated one from the Alexandria database", "space_group": "P4mm", "cell": {"a": 2.957, "c": 10.425}, "sites": [["Ta", "1a", 0, 0, 0], ["Ta", "1a", 0, 0, 0.3582], ["V", "1a", 0, 0, 0.6625], ["V", "1b", 0.5, 0.5, 0.5222], ["Rh", "1b", 0.5, 0.5, 0.1868], ["Rh", "1b", 0.5, 0.5, 0.8141]]}}, "notes_on_the_results": {"notes": ["No lower state came from starting with parallel or opposed spins."]}, "run_times": {"relaxation_and_ground_state": ["The learned potential PET-OMat, first guess at the structure, which DFT may not use (6 atoms): 8 s on 4 vCPUs (AMD EPYC).", "r²SCAN single point, 11 runs: from 11 s (6 atoms, 400 k-points, light settings) to 2.0 min (12 atoms, 196 k-points, spin-polarised, light settings) on 4 vCPUs, summing to 10 min.", "r²SCAN relaxation, 2 runs (6 atoms, 486 k-points, spin-polarised, 6 steps): 67 s to 1.9 min each on 16 vCPUs.", "r²SCAN single point with band energies (6 atoms, 484 k-points, bands at 241 k-points): 20 s on 4 vCPUs (AMD EPYC).", "r²SCAN single point with density of states (6 atoms, 200 k-points, 1,600-point k-mesh for the density of states): 33 s on 4 vCPUs (Intel Xeon).", "r²SCAN+SOC single point with density of states (6 atoms, 200 k-points, 1,600-point k-mesh for the density of states): 43 s on 16 vCPUs (Intel Xeon).", "Together these used 1.7 vCPU-hours."]}}